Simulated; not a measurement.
{"formula": "Si", "space_group": "Pbam", "property": "relaxed structure and formation energy", "method": {"name": "r²SCAN", "program": "dft", "known_error": "On elements in our tests, it missed measured volumes by 1.5% on average. Its competing phases and elements may have used any of our builds. Put on one zero, their energies agreed within 0.13 meV per atom in nine of ten, but about one magnetic run in fifty ended in another state."}, "notes": ["A learned potential took the relaxation's first steps, and DFT finished it. No distortion of lower symmetry was looked for, except any that an order of spins or orbitals brings, so the crystal may be unstable against one.", "The hull is built from a list of measured and predicted phases of these elements, in the same method. Most of those were relaxed by a learned potential and then loosely by DFT, which in a few left the potential's cell as it was.", "A label such as Si1 counts that element's sites, in the structure's order.", "The formation energy is relative to diamond Si.", "The gap in r²SCAN is typically 20 to 30% too narrow, by our tests."], "values": {"formation_energy_eV_per_atom": 0.074, "energy_above_hull_meV_per_atom": 75, "cohesive_energy_eV_per_atom": 4.59, "band_gap_eV": 1.14, "gap_is_direct": false, "least_direct_gap_eV": 1.26, "density_g_per_cm3": 2.23, "volume_Å3_per_atom": 20.93, "magnetic_order": "none", "dimensions_of_bonding": 3, "is_polar": false, "nearest_neighbours_Å": {"Si–Si": 2.32}, "neighbours": {"Si1": "4 Si (2 at 2.35, 1 at 2.36 and 1 at 2.44 Å) [tetrahedron, angles 101 to 127°]", "Si2": "4 Si (1 at 2.36, 2 at 2.37 and 1 at 2.44 Å) [tetrahedron, angles 103 to 116°]", "Si3": "4 Si (1 at 2.32, 1 at 2.33 and 2 at 2.35 Å)", "Si4": "4 Si (2 at 2.32 and 2 at 2.37 Å) [tetrahedron, angles 102 to 115°]"}}, "measured": ["Measured on Si (phase not stated): band gap 1.17 eV (indirect, X valley).", "Measured on Si (diamond structure, Fd-3m): band gap 1.1 eV (0 K).", "Measured on Si (Fd-3m): band gap 1.1 eV (bulk).", "Measured on Si (phase not stated): cohesive energy 454 kJ/mol (formation enthalpy of monatomic gas).", "Measured on Si (diamond, Fd-3m): cohesive energy 108.9 kcal/mol (atomization energy).", "Measured on Si (phase not stated): cohesive energy 108 kcal/mol (heat of atomisation).", "Measured on Si (diamond type, Fd-3m): density 2.33 g/cm³.", "Measured on Si (Fd-3m): density 2.33 g/cm³ (bulk).", "Measured on Si (cubic, Fd-3m): density 2.33 g/cm³ (298 K).", "Measured on Si (phase not stated): smallest direct gap 3.4 eV (4 K).", "Measured on Si (Fd-3m): smallest direct gap 3.29 eV (single crystal, 300 K, low-field Schottky-barrier electroreflectance).", "Measured on Si (Fd-3m): smallest direct gap 3.43 eV (0 K, at zone centre).", "Measured on Si (Fd-3m): volume 20.02 Å³/atom (diffraction).", "Measured on Si (Fd-3m): volume 20.02 Å³/atom (300 K, diffraction)."], "structure": {"cell": {"a": 7.296, "b": 11.94, "c": 3.843}, "sites": [["Si", "4g", 0.0271, 0.1755, 0], ["Si", "4g", 0.1946, 0.3444, 0], ["Si", "4h", 0.1059, 0.0732, 0.5], ["Si", "4h", 0.1409, 0.4552, 0.5]], "relaxed_in": "r²SCAN", "before_relaxation": {"source": "a calculated one from the Open Quantum Materials Database", "space_group": "Pbam", "cell": {"a": 7.326, "b": 11.974, "c": 3.859}, "sites": [["Si", "4g", 0.026, 0.1759, 0], ["Si", "4g", 0.1945, 0.3447, 0], ["Si", "4h", 0.1052, 0.0735, 0.5], ["Si", "4h", 0.1414, 0.4554, 0.5]]}}, "notes_on_the_results": {"notes": ["The crystal lies 75 meV per atom above another structure of this formula, a measured one (COD 4104917) in space group Fd-3m. That structure has a formation energy of 0.000 eV per atom and 20.2 Å³ per atom, and is listed with 2 atoms in its primitive cell. On its own mesh of k-points, that structure's gap is 0.8 eV in r²SCAN (a full calculation, which looks between those k-points, may find it up to 1 eV narrower, or closed).", "No moments survive from a start with parallel spins.", "The band gap is indirect, from a point near k = (0.35, 0, 0) to Γ. At their nearest, the two edges' k-points lie 0.30 Å⁻¹ apart. The least direct gap lies at a point near k = (0.33, 0, 0). Here k is in the reciprocal axes of the conventional cell."]}, "run_times": {"relaxation_and_ground_state": ["The learned potential PET-MAD, first guess at the structure, which DFT may not use (16 atoms): 15 s on 4 vCPUs (AMD EPYC).", "r²SCAN single point, 2 runs (16 atoms): 13 s (24 k-points, spin-polarised) and 14 s (120 k-points) on 4 vCPUs.", "r²SCAN relaxation (16 atoms, 24 k-points, 4 steps): 12 s on 4 vCPUs (AMD EPYC).", "r²SCAN relaxation (16 atoms, 120 k-points, 5 steps): 19 s on 16 vCPUs (Intel Xeon).", "r²SCAN single point with band energies (16 atoms, 24 k-points, bands at 71 k-points): 6 s on 16 vCPUs (AMD EPYC).", "r²SCAN single point with band energies, 3 runs (16 atoms, 24 k-points): from 9 s (bands at 16 k-points) to 14 s (bands at 10 k-points) on 4 vCPUs (Intel Xeon), summing to 33 s.", "Together these used 12 vCPU-minutes."]}}